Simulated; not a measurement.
{"title": "Selective deposition: HfCp(NMe₂)₃ [(cyclopentadienyl)tris(dimethylamido)hafnium] on a layer of the inhibitor triazole [1,2,4-triazole] on bare W(110)", "layer": {"each_molecule_binds_by": "triazole → C₂H₃N₃*", "molecules_in_the_full_cell": 4, "molecules_per_nm2": 2.7, "note": "The layer is taken as given here, whether or not it would form and last at a process's temperature."}, "notation": "A star marks what is bound to the surface, and an inhibitor's group is written as its formula in square brackets.", "series": [{"series": "Selective deposition: HfCp(NMe₂)₃ [(cyclopentadienyl)tris(dimethylamido)hafnium] on a layer of triazole [1,2,4-triazole] on each surface", "what_changes": "the surface"}, {"series": "Selective deposition: each precursor on a layer of triazole [1,2,4-triazole] on bare W(110)", "what_changes": "the precursor"}, {"series": "Selective deposition: HfCp(NMe₂)₃ [(cyclopentadienyl)tris(dimethylamido)hafnium] on a layer of each inhibitor on bare W(110)", "what_changes": "the inhibitor"}], "method": {"slab": "The slab was cut from the bulk crystal, with 4 atomic layers. The lowest 2 are held at the bulk's places. Its pattern was then repeated in a wider cell. Learned potentials proposed the layer's packing. For this record DFT relaxed all but the 42 held atoms of the slab's 116 (W₈₄C₈H₁₂N₁₂), in a periodic cell of 12.94 by 12.94 Å at 118° (1.48 nm²) that is 30 Å high. Those atoms and that height are the full layer's.", "dft": "Plane-wave PAW DFT, with a cutoff of 510 eV (around which the plane waves fade out), a 2×2 mesh of k-points shifted from Γ by 0.5 and 0.5 of a step, Gaussian smearing of 0.2 eV and a dipole correction. Each gas is one molecule in a box, at the same cutoff. Structures were converged on r²SCAN+rVV10's own forces, to 0.05 eV/Å, or at worst 0.1, unless a doubt says otherwise, by our optimiser, in which a learned potential only chooses the next point. Each energy is then a single point with a search for lower electronic states, magnetic ones included. The values in optB88-vdW and rev-vdW-DF2 are such single points on r²SCAN+rVV10's structures, and not those methods' own minima or saddles.", "search": "The structures were proposed by the potential PET-MAD (PET-MAD-S 1.6, learned from r²SCAN without spin), with D3(BJ) added. For binding, the whole precursor was dropped on the layer from up to 32 starts, and the lowest were briefly annealed with the layer. A reaction's own start counts as bound too, unless the potential's way in to it has a hump that would hinder it. A lower start behind such a hump is noted, or listed as a reaction if it binds by over 1.8 eV. Each search's energies count from the lowest, in DFT, of a few forms of the layer alone, among them any lower one that it had itself made. These reactions were searched, unless a note says otherwise: the sort that is fastest on the clean face and up to two others, at the roomiest places that the layer leaves, and the likeliest of a few sorts of attack on the inhibitor. For each, the precursor was lowered into the layer from up to 32 starts, held with its bonds half made, and annealed. The lowest structures were climbed to saddles, or scanned along those bonds. Where the top was low, the precursor was also drawn back out by stages, to look for a higher point on its way in. DFT then converged the best path's top and its products, but didn't follow the path between them. A saddle has a negative curvature in DFT along the reacting bonds, and may have soft unstable motions besides. Where none was reached, the top is a structure that springs held, without the springs' energy, which can lie above or below the true saddle. Where the way in has a top too, the values are for the one whose free energy at 500 K is estimated to be higher, and each rate takes whichever is higher by its own method and temperature. A second learned potential also annealed some of the best structures, and its structure is used where DFT found that clearly lower. A lower pose or path, or another reaction altogether, may exist.", "states": "All of these are r²SCAN+rVV10's, unless a key names another method. An atom's number is its place in the cell, and a bonded neighbour is any atom within about 1.3 times the sum of the covalent radii, which at a saddle can be a mere contact. Energies count from the surface before the step, with any arriving gas far away. Atoms' moments are Hirshfeld's. The dipole is the whole cell's, and is positive where its positive end is on top. The room above a site is the mean distance to the inhibitors' nearest heavy atom from points 1.5, 3 and 4.5 Å above it, each counted up to 6 Å. Positions are those of the precursor and the atoms that hold it, with the vacuum along +z.", "rates": "Rates are by transition-state theory, from each named method's energies on r²SCAN+rVV10's structures, with a value for each temperature. The spread is the range of the methods' logarithms. rev-vdW-DF2 and optB88-vdW are close kin, so their agreement shows little. Gases are ideal, with their translation, rigid rotation, symmetry number and spin. Estimated vibrations come from a rule of ours, which turns a gas's rigid motions into soft vibrations and is fitted to calculated ones, so their prefactors are only typical ones. On 919 calculated states, most of them outside that fit, it misses the free energy's thermal part by 12% on average (about 13-fold in a rate at 280 °C), and by far more with bulky ligands, so it's shifted to match a like calculated state where there is one. For a bulky precursor that is bonded or reacting on an insulator's layer, that shift instead comes from fits of ours to how tightly its structure is held, made on about 4,000 calculated states. With each face left out in turn, they miss those states' thermal part by 5% on average (about threefold in a rate at 250 °C). They're less sure in the most crowded states, and at a top that is no saddle. On a conductor's layer the same fits are used, and are less sure, since they were made on insulators. They're corrected there by half of their mean miss on the clean face, for that precursor or else for others. Every site is taken to cover 0.2 nm², to match the calculated one, to ignore its neighbours and to trap each molecule that strikes it while it's empty. Desorption follows from that by detailed balance. “At once” marks a constant over kT/h, about 10¹³ s⁻¹, where this theory fails and no spread is given. A reaction's rate is how fast an unreacted site is converted for good, if that were its only reaction. A product can fall back until its by-product leaves, or until a further step uses it up, which is assumed to take a second. Only the time that a site spends unreacted is counted, so a rate can exceed that step's. An H atom that splits off an arriving molecule on a metal is assumed not to return. The rate includes the wait for a molecule, so it can't exceed the collisions, and methods that all reach that limit may still differ on the barrier. Tunnelling, other conformers and a weakly bound molecule's free gliding are left out, so the spread isn't the whole error. These are single steps on an ideal face, and not rates of growth."}, "known_errors": ["This method's transition states missed our check against measurements: r²SCAN+rVV10 put 18 of 19, mostly of small molecules on silicon and metals, lower against the gas than experiments do, and was off by 0.38 eV on average (76% of their mean size, or 3.7 decades in a rate at 250 °C), and rev-vdW-DF2 by 0.30 eV (59%). A second check judged r²SCAN+rVV10's mean errors by pass marks that we fixed beforehand. Its measurements are mostly of small molecules, and its desorptions mostly of weakly bound ones, near 200 K. The 55 free-energy barriers to desorption from metals were 22% off, mostly too high, which passes, but is no better than guessing one value for all (rev-vdW-DF2 was 30% off, mostly too low, and misses). Without Au and Ag r²SCAN+rVV10's error is 32%, which would miss. The 31 on bare oxides and graphite were 18% off, which passes (rev-vdW-DF2 was 29% off, and misses). The 20 prefactors of desorption were 1.5 decades off, mostly too high, which only just passes, but is no better than guessing one value for all. The 16 free-energy barriers to a first reaction on metals were 26% off, mostly too low, which misses (rev-vdW-DF2 was 26% off, mostly too low, and misses). The 14 free-energy barriers to a layer's decomposition on metals were 51% off, mostly too high, which misses, and is no better than guessing one value for all (rev-vdW-DF2 was 50% off, and misses). The worst was four times too high, in a perfect layer that left its fragments no free site, and 3 more layers gave no value. The 10 chances that a precursor reacts at a collision were 4.2 decades off, too high in 8, which misses, and is no better than guessing one value for all (rev-vdW-DF2 was 4.0 decades off, too high in 8, and misses). About half of those references are our estimates from the dose that saturates a face, whereas the calculation is for its best site. The 12 chances that H₂ or CH₄ reacts at a collision with a metal were 1.6 decades off, too high in 12, which passes (rev-vdW-DF2 was 1.0 decades off, too high in 10, and passes). The 43 full layers' densities were 27% off, which misses. On metals the outcome was right for 42 of 43 molecules that react on heating, and 18 of 27 that leave whole, which misses. Another 5 of its slowest cases hadn't ended. No rate was checked for a precursor of Mo, Ru or Hf, on a native oxide, or for any precursor on a layer.", "The layer is one packing in a small periodic cell, on an ideal slab, and a missing molecule repeats in every cell. A real layer has a range of gaps, and boundaries and dirt, and can spread aside to make room. A co-reactant can also change it, as by hydrolysing a silane's remaining ligands. So these numbers don't say whether a real film grows. No barrier in a layer has been checked against a measurement.", "Forty cases on layers were searched again, from another seed and with twice the effort. In r²SCAN+rVV10, 76 bound states moved by 0.06 eV on average (5% of the binding), and three were lower by 0.2 to 0.9 eV. 126 reactions' tops moved by 0.15 eV (13% of their mean distance from the gas's level): 12 were lower by 0.2 to 1.3 eV, and 14 higher by 0.2 to 1.0. So the fastest rate at 250 °C moved over a hundredfold on 17 of 75 faces. Both searches share their potentials and their rules for sites, and can miss the same path.", "Outside the rates, energies are electronic ones, extrapolated to no smearing, with no zero-point, thermal or entropy terms and no spin–orbit coupling. They hold for this slab and coverage, and the slab's size wasn't varied for this case.", "These are calculated steps on ideal slabs, and no forecast of whether or where a film grows, even where the methods agree. A rule that we built on such steps called 22 of 50 published cases of selective deposition rightly (44%), where always saying “no selectivity” gets 25."], "on_the_full_layer": {"the_layer_alone": {"room_above_the_roomiest_site_Å": 3.4, "work_function_eV": 3.46, "dipole_e_Å": 1.3}, "binding": {"value": {"quantity": "adsorption energy of the whole precursor, which is negative where it binds", "eV": {"r²SCAN+rVV10": -1.21, "optB88-vdW": -1.37, "rev-vdW-DF2": -1.08}, "agreement": "The slab's 3 methods with dispersion agree on the sign, and span 0.29 eV, or 24% of r²SCAN+rVV10's value."}, "held_by": "no bond or hydrogen bond, going by distances", "shortest_distances_Å": {"its N to an inhibitor's H": 2.3}, "height_of_its_Hf_above_the_undisturbed_layer's_highest_heavy_atom_Å": 3.3, "bader_charge_of_the_bound_molecule_e": -0.01}, "reactions": [{"sort": "scission of one of its C–H bonds", "equation": "HfCp(NMe₂)₃ → C₁₁H₂₂HfN₃* + H*, by C–H scission", "outcome": "DFT converged a saddle, which in the learned potential leads from the whole precursor to the products. On the way in between the inhibitors, the potential found no hump that lay above both its own top of the reaction and a level 1.1 eV under the gas.", "doubts": ["Some of these results are doubtful; see the notes after them."], "values": [{"quantity": "energy of the saddle, from the layer and the gas apart", "eV": {"r²SCAN+rVV10": -0.39, "optB88-vdW": -0.41, "rev-vdW-DF2": -0.2}, "agreement": "The slab's 3 methods with dispersion agree on the sign, and span 0.21 eV, or 54% of r²SCAN+rVV10's value."}, {"quantity": "barrier, from the bound precursor to the saddle", "eV": {"r²SCAN+rVV10": 0.82, "optB88-vdW": 0.96, "rev-vdW-DF2": 0.88}, "agreement": "The slab's 3 methods with dispersion span 0.14 eV, or 17% of r²SCAN+rVV10's value."}, {"quantity": "that top less the same reaction's on the clean face, each from its own reactants apart, in its own cell and at its own best site, which needn't be the same one", "eV": {"r²SCAN+rVV10": 3.56, "optB88-vdW": 2.56, "rev-vdW-DF2": 3.14}, "agreement": "The slab's 3 methods with dispersion agree on the sign, and span 1.00 eV, or 28% of r²SCAN+rVV10's value."}, {"quantity": "reaction energy with all the products on the surface, from the layer and the gas apart", "eV": {"r²SCAN+rVV10": -0.52, "optB88-vdW": -0.6, "rev-vdW-DF2": -0.38}, "agreement": "The slab's 3 methods with dispersion agree on the sign, and span 0.22 eV, or 42% of r²SCAN+rVV10's value."}], "states": [{"state": "the reaction's top", "energy_eV": -0.39, "lengths_Å": {"C139–H145": 1.82, "H145–W84": 1.98, "C139–W84": 3.31}, "height_of_its_Hf_above_the_undisturbed_layer's_highest_heavy_atom_Å": 3.1, "bonded_neighbours_Å": {"W84": "H145 1.98, N113 2.08, 10 W at 2.65 to 3.29", "C139": "H144 1.08, H143 1.09, N138 1.33", "H145": "W64 1.97, W84 1.98"}, "bader_charges_e": {"W84": 0.47, "C139": 0.55, "H145": -0.36}, "work_function_eV": 2.53, "dipole_e_Å": 2.06}, {"state": "the products on the surface", "energy_eV": -0.52, "lengths_Å": {"C139–H145": 2.62, "H145–W84": 2.0, "C139–W84": 3.84}, "height_of_its_Hf_above_the_undisturbed_layer's_highest_heavy_atom_Å": 3.2, "bonded_neighbours_Å": {"W84": "H145 2.00, N113 2.08, 10 W at 2.68 to 3.25", "C139": "H144 1.08, H143 1.09, N138 1.31", "H145": "W64 1.92, W84 2.00, W81 2.02"}, "bader_charges_e": {"W84": 0.46, "C139": 0.56, "H145": -0.47}, "moments_muB": {"cell": 0.32, "W84": -0.01, "C139": 0.16, "H145": 0.0}, "work_function_eV": 2.46, "dipole_e_Å": 2.12}], "positions_Å": {"the reaction's top": "W64 2.32 3.78 12.60; W84 2.45 1.14 12.71; Hf117 1.11 0.99 18.05; C118 1.72 -1.21 19.06; C119 1.79 -1.44 17.67; C120 2.84 -0.65 17.15; C121 3.43 0.06 18.22; C122 2.74 -0.29 19.41; H123 1.01 -1.65 19.75; H124 1.13 -2.07 17.09; H125 3.12 -0.60 16.10; H126 4.25 0.76 18.14; H127 2.94 0.09 20.40; C128 -1.51 -0.84 17.46; N129 -0.76 0.38 17.63; C130 -1.56 1.53 17.21; H131 -1.76 -1.01 16.41; H132 -0.95 -1.70 17.82; H133 -2.46 -0.79 18.02; H134 -1.00 2.47 17.33; H135 -1.86 1.46 16.16; H136 -2.47 1.62 17.82; C137 1.52 3.97 17.03; N138 1.81 2.56 16.71; C139 2.71 2.42 15.75; H140 0.74 4.04 17.78; H141 2.42 4.47 17.41; H142 1.19 4.49 16.13; H143 3.32 3.27 15.45; H144 3.08 1.44 15.51; H145 2.01 2.50 14.07; C146 1.87 2.90 20.24; N147 0.76 2.17 19.66; C148 -0.44 2.30 20.47; H149 2.12 2.54 21.25; H150 2.77 2.79 19.62; H151 1.65 3.97 20.31; H152 -0.27 1.94 21.50; H153 -1.25 1.73 20.04; H154 -0.75 3.36 20.54"}, "notes_on_the_results": {"doubts": ["Its product has a HfC₁₁H₂₂N₃ with no bond to the face or the layer. Whether that would stay wasn't calculated."]}}], "not_searched": ["No further reaction was searched, since in the learned potential the precursor reacts freely with the face itself."], "rates": {"celsius": [150, 250, 350], "gas_pressure_Pa": 10, "log10_collisions_with_a_site_per_second": [4.1, 4.1, 4.0], "the_whole_molecule": {"vibrations": "estimated", "entropy_of_adsorption_J_per_mol_K_at_250_C_and_1_bar": -215, "desorption": {"log10_prefactor_per_second_at_250_C": 19.1, "arrhenius_activation_energy_eV_at_250_C": {"r²SCAN+rVV10": 1.1, "rev-vdW-DF2": 0.97, "optB88-vdW": 1.26}, "log10_rate_constant_per_second": {"r²SCAN+rVV10": [6.0, 8.6, 10.2], "rev-vdW-DF2": [7.6, 9.8, 11.3], "optB88-vdW": [4.1, 7.0, 8.9], "spread": [3.5, 2.8, 2.4]}}, "log10_share_of_sites_taken_if_it_did_not_react": {"r²SCAN+rVV10": [-1.9, -4.5, -6.2], "rev-vdW-DF2": [-3.5, -5.7, -7.2], "optB88-vdW": [-0.3, -2.9, -4.9], "spread": [3.2, 2.8, 2.3]}}, "reactions": [{"equation": "HfCp(NMe₂)₃ → C₁₁H₂₂HfN₃* + H*, by C–H scission", "note": "By r²SCAN+rVV10 at 150 °C its H could return within a second, so its rate holds only if that H is carried off.", "vibrations": "estimated", "over_its_transition_state_from_the_bound_molecule": {"log10_prefactor_per_second_at_250_C": 12.0, "arrhenius_activation_energy_eV_at_250_C": {"r²SCAN+rVV10": 0.62, "rev-vdW-DF2": 0.68, "optB88-vdW": 0.76}, "log10_rate_constant_per_second": {"r²SCAN+rVV10": [4.6, 6.0, 7.0], "rev-vdW-DF2": [3.9, 5.4, 6.5], "optB88-vdW": [3.0, 4.7, 5.9], "spread": [1.6, 1.3, 1.1]}}, "log10_reverse_rate_constant_per_second": {"r²SCAN+rVV10": [10.7, 11.1, 11.3], "rev-vdW-DF2": [10.1, 10.6, 11.0], "optB88-vdW": [10.0, 10.5, 10.9], "spread": [0.7, 0.6, 0.4]}, "log10_chance_that_a_colliding_molecule_reacts_before_it_leaves": {"r²SCAN+rVV10": [-1.4, -2.5, -3.3], "rev-vdW-DF2": [-3.7, -4.4, -4.8], "optB88-vdW": [-1.2, -2.3, -3.1], "spread": [2.5, 2.1, 1.7]}, "log10_rate_per_site_per_second": {"r²SCAN+rVV10": [2.7, 1.5, 0.8], "rev-vdW-DF2": [0.4, -0.3, -0.8], "optB88-vdW": [2.7, 1.8, 1.0], "spread": [2.3, 2.1, 1.8]}}]}}, "on_the_layer_with_one_molecule_missing": {"the_layer_alone": {"room_above_the_roomiest_site_Å": 3.5, "work_function_eV": 3.66, "dipole_e_Å": 1.12}, "binding": {"value": {"quantity": "adsorption energy of the whole precursor, which is negative where it binds", "eV": {"r²SCAN+rVV10": -2.44, "optB88-vdW": -2.08, "rev-vdW-DF2": -2.13}, "agreement": "The slab's 3 methods with dispersion agree on the sign, and span 0.36 eV, or 15% of r²SCAN+rVV10's value."}, "held_by": "bonding of its C to the face's W", "shortest_distances_Å": {"its C to the face's W": 2.14}, "height_of_its_Hf_above_the_undisturbed_layer's_highest_heavy_atom_Å": 2.1, "bader_charge_of_the_bound_molecule_e": -1.0}, "reactions": [{"sort": "scission of one of its C–H bonds", "equation": "HfCp(NMe₂)₃ → C₁₁H₂₂HfN₃* + H*, by C–H scission", "outcome": "DFT converged a saddle, which in the learned potential leads from the whole precursor to the products. On the way in between the inhibitors, the potential found no hump that lay above both its own top of the reaction and a level 1.1 eV under the gas.", "values": [{"quantity": "energy of the saddle, from the layer and the gas apart", "eV": {"r²SCAN+rVV10": -1.83, "optB88-vdW": -1.58, "rev-vdW-DF2": -1.59}, "agreement": "The slab's 3 methods with dispersion agree on the sign, and span 0.25 eV, or 14% of r²SCAN+rVV10's value."}, {"quantity": "barrier, from the bound precursor to the saddle", "eV": {"r²SCAN+rVV10": 0.62, "optB88-vdW": 0.5, "rev-vdW-DF2": 0.53}, "agreement": "The slab's 3 methods with dispersion span 0.12 eV, or 19% of r²SCAN+rVV10's value."}, {"quantity": "that top less the same reaction's on the clean face, each from its own reactants apart, in its own cell and at its own best site, which needn't be the same one", "eV": {"r²SCAN+rVV10": 2.12, "optB88-vdW": 1.39, "rev-vdW-DF2": 1.74}, "agreement": "The slab's 3 methods with dispersion agree on the sign, and span 0.73 eV, or 34% of r²SCAN+rVV10's value."}, {"quantity": "reaction energy with all the products on the surface, from the layer and the gas apart", "eV": {"r²SCAN+rVV10": -3.29, "optB88-vdW": -2.82, "rev-vdW-DF2": -2.86}, "agreement": "The slab's 3 methods with dispersion agree on the sign, and span 0.47 eV, or 14% of r²SCAN+rVV10's value."}], "states": [{"state": "the reaction's top", "energy_eV": -1.83, "lengths_Å": {"C110–H115": 1.58, "H115–W65": 1.81, "C110–W65": 2.3}, "height_of_its_Hf_above_the_undisturbed_layer's_highest_heavy_atom_Å": 2.2, "bonded_neighbours_Å": {"W65": "H115 1.81, C110 2.30, C111 2.50, 10 W at 2.65 to 3.22", "C110": "C111 1.48, C114 1.49, Hf109 2.23, W65 2.30", "H115": "W65 1.81"}, "bader_charges_e": {"W65": 0.41, "C110": -0.56, "H115": -0.17}, "work_function_eV": 3.04, "dipole_e_Å": 1.64}, {"state": "the products on the surface", "energy_eV": -3.29, "lengths_Å": {"C110–H115": 2.64, "H115–W65": 1.97, "C110–W65": 2.19}, "height_of_its_Hf_above_the_undisturbed_layer's_highest_heavy_atom_Å": 1.1, "bonded_neighbours_Å": {"W65": "H115 1.97, C110 2.19, 10 W at 2.54 to 3.27, Hf109 3.31", "C110": "C111 1.48, C114 1.50, W65 2.19, W71 2.56, W70 2.65, Hf109 2.59", "H115": "W64 1.93, W65 1.97, W69 2.10"}, "bader_charges_e": {"W65": 0.34, "C110": -0.66, "H115": -0.51}, "work_function_eV": 3.47, "dipole_e_Å": 1.28}], "positions_Å": {"the reaction's top": "W65 2.16 6.53 12.77; W70 4.66 7.68 12.59; W71 1.95 9.25 12.59; W75 4.42 10.35 12.70; Hf109 2.31 6.10 17.10; C110 2.57 6.84 15.01; C111 1.83 8.09 14.70; C112 2.77 9.24 14.67; C113 4.15 8.67 14.64; C114 3.98 7.18 14.70; H115 2.24 5.49 14.25; H116 0.83 8.22 15.11; H117 2.58 10.08 15.34; H118 4.95 9.10 15.23; H119 4.78 6.59 15.15; C120 -0.11 7.73 17.84; N121 0.39 6.38 17.69; C122 -0.59 5.39 18.05; H123 -1.01 7.90 17.24; H124 -0.37 7.96 18.89; H125 0.64 8.47 17.52; H126 -0.19 4.38 17.90; H127 -0.89 5.48 19.10; H128 -1.50 5.47 17.43; C129 4.98 7.03 17.92; N130 3.57 7.31 18.11; C131 3.37 8.50 18.91; H132 5.12 6.11 17.34; H133 5.49 7.84 17.38; H134 5.49 6.88 18.88; H135 3.80 9.39 18.42; H136 2.31 8.69 19.08; H137 3.85 8.41 19.90; C138 3.89 3.50 18.09; N139 2.92 4.18 17.26; C140 2.19 3.29 16.38; H141 4.65 2.98 17.48; H142 4.40 4.20 18.75; H143 3.41 2.73 18.71; H144 1.46 3.84 15.77; H145 1.64 2.51 16.93; H146 2.86 2.78 15.66"}}], "not_searched": ["No further reaction was searched, since in the learned potential the precursor reacts freely with the face itself."], "rates": {"celsius": [150, 250, 350], "gas_pressure_Pa": 10, "log10_collisions_with_a_site_per_second": [4.1, 4.1, 4.0], "the_whole_molecule": {"vibrations": "estimated", "entropy_of_adsorption_J_per_mol_K_at_250_C_and_1_bar": -242, "desorption": {"log10_prefactor_per_second_at_250_C": 20.5, "arrhenius_activation_energy_eV_at_250_C": {"r²SCAN+rVV10": 2.47, "rev-vdW-DF2": 2.15, "optB88-vdW": 2.11}, "log10_rate_constant_per_second": {"r²SCAN+rVV10": [-9.0, -3.3, 0.5], "rev-vdW-DF2": [-5.2, -0.3, 3.0], "optB88-vdW": [-4.6, 0.2, 3.4], "spread": [4.4, 3.5, 2.9]}}, "log10_share_of_sites_taken_if_it_did_not_react": {"r²SCAN+rVV10": [0.0, 0.0, 0.0], "rev-vdW-DF2": [0.0, 0.0, 0.0], "optB88-vdW": [0.0, 0.0, -0.1], "spread": [0.0, 0.0, 0.1]}}, "reactions": [{"equation": "HfCp(NMe₂)₃ → C₁₁H₂₂HfN₃* + H*, by C–H scission", "vibrations": "estimated", "over_its_transition_state_from_the_bound_molecule": {"log10_prefactor_per_second_at_250_C": 13.8, "arrhenius_activation_energy_eV_at_250_C": {"r²SCAN+rVV10": 0.56, "rev-vdW-DF2": 0.47, "optB88-vdW": 0.44}, "log10_rate_constant_per_second": {"r²SCAN+rVV10": [7.2, 8.4, 9.3], "rev-vdW-DF2": [8.2, 9.2, 10.0], "optB88-vdW": [8.6, 9.6, 10.2], "spread": [1.4, 1.2, 0.9]}}, "log10_reverse_rate_constant_per_second": {"r²SCAN+rVV10": [-2.7, 0.7, 3.0], "rev-vdW-DF2": [-0.3, 2.6, 4.6], "optB88-vdW": [0.0, 2.9, 4.8], "spread": [2.7, 2.2, 1.8]}, "log10_chance_that_a_colliding_molecule_reacts_before_it_leaves": {"r²SCAN+rVV10": [0.0, 0.0, 0.0], "rev-vdW-DF2": [0.0, 0.0, 0.0], "optB88-vdW": [0.0, 0.0, 0.0], "spread": [0.0, 0.0, 0.0]}, "log10_rate_per_site_per_second": {"r²SCAN+rVV10": [4.1, 4.1, 4.0], "rev-vdW-DF2": [4.1, 4.1, 4.0], "optB88-vdW": [4.1, 4.1, 4.0], "spread": [0.0, 0.0, 0.0]}}]}}, "run_times": ["annealing of the layer with the learned potential PET-MAD and D3(BJ), 2 runs (108 to 116 atoms): 231 to 476 s each on 16 vCPUs (Intel Xeon).", "search for the precursor's poses on the layer with the learned potential PET-MAD and D3(BJ), 2 runs (146 to 154 atoms): 555 to 1,254 s each on 16 vCPUs (Intel Xeon).", "search for the precursor's reaction in the layer with the learned potential PET-MAD and D3(BJ), 2 runs (146 to 154 atoms): 1,691 to 3,411 s each on 16 vCPUs (AMD EPYC, Intel Xeon).", "r²SCAN+rVV10 relaxation of a molecule in the DFT code, with the learned potential PET-MAD choosing the steps (38 atoms): 99 s on 16 vCPUs (AMD EPYC).", "r²SCAN+rVV10 single point of a molecule in the DFT code, with a search for lower electronic states (38 atoms): 65 s on 16 vCPUs (AMD EPYC).", "r²SCAN+rVV10 relaxation, with the learned potential PET-MAD choosing the steps, 9 runs (108 to 154 atoms): 57 to 961 s each on 16 vCPUs (AMD EPYC, Intel Xeon).", "anneals by molecular dynamics, and relaxations with a learned potential, and not DFT, 5 runs (146 to 154 atoms): 133 to 206 s each on one shared H100.", "r²SCAN+rVV10 single point, with a search for lower electronic states, 8 runs (108 to 154 atoms): 1,249 to 5,975 s each on 16 vCPUs (AMD EPYC, Intel Xeon).", "r²SCAN+rVV10 search for a saddle in the DFT code, with the learned potential PET-MAD choosing the steps, 4 runs (146 to 154 atoms): 454 to 1,628 s each on 16 vCPUs (AMD EPYC, Intel Xeon).", "rev-vdW-DF2 single point, with a search for lower electronic states, 7 runs (108 to 154 atoms): 384 to 1,639 s each on 16 vCPUs (AMD EPYC, Intel Xeon).", "optB88-vdW single point, with a search for lower electronic states, 7 runs (108 to 154 atoms): 446 to 2,037 s each on 16 vCPUs (AMD EPYC, Intel Xeon).", "rev-vdW-DF2 single point of a molecule in the DFT code, with a search for lower electronic states (38 atoms): 35 s on 16 vCPUs (AMD EPYC).", "optB88-vdW single point of a molecule in the DFT code, with a search for lower electronic states (38 atoms): 25 s on 16 vCPUs (AMD EPYC).", "rev-vdW-DF2 single point, with a search for lower electronic states (154 atoms): 1,000 s on 32 vCPUs (Intel Xeon).", "optB88-vdW single point, with a search for lower electronic states (154 atoms): 566 s on 32 vCPUs (Intel Xeon)."]}